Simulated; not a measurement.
{"material": "perovskite SrTiO₃ with 1 Zn for Ti and 2 Nb for Ti in 8 formula units, in the lowest arrangement found, stress-free", "wanted": "its permittivity, soft modes and gap, as a capacitor's dielectric", "series": ["perovskite SrTiO₃ with 1 M for Ti and 2 Nb for Ti in 8 formula units, in the lowest arrangement found, stress-free: M changes", "perovskite SrTiO₃ with 1 Zn for Ti in 8 formula units, made neutral, in the lowest arrangement found, stress-free: what makes it neutral changes", "perovskite SrTiO₃ with n times 1 Zn for Ti and 2 Nb for Ti, in the lowest arrangement found, stress-free: the share changes", "perovskite SrTiO₃ with 1 Zn for Ti and 2 M for Ti in 8 formula units, in the lowest arrangement found, stress-free: M changes", "perovskite ATiO₃ with 1 Zn for Ti and 2 Nb for Ti in 8 formula units, in the lowest arrangement found, stress-free: A changes", "perovskite SrMO₃ with 1 Zn for M and 2 Nb for M in 8 formula units, in the lowest arrangement found, stress-free: M changes"], "method": "Plane-wave PAW DFT in VASP 6.6.1 (a patched build, r10), at 0 K and without spin, in a neutral periodic cell, Sr₈Ti₅ZnNb₂O₂₄. It has a cutoff of 600 eV, mostly the GW potentials, a correction for Pulay stress, and 8 k-points, moved a quarter of a step off Γ. The learned potential PET-MAD relaxed all 6 distinct arrangements of the added and missing atoms. It then searched for distortions from 190 shaken starts, and PBEsol relaxed its lowest 6 minima and went on from the lowest. The arrangements had two searches, of which the second and longer favoured symmetric ones, and replaced the first only if PBEsol put it 3 meV per formula unit lower. As the cell repeats, its added Zn and Nb atoms form endless sheets of sites under 4 Å apart. Each functional relaxed the atoms and the lattice itself, and went on downhill wherever a vibration at Γ was unstable, alone or with a strain, whose stiffness was taken from the learned potential. So only distortions with this cell's period were tried. Force constants are by central differences: along all 117 directions in PBEsol, and along the soft and polar ones (23 in r²SCAN+rVV10 and 27 in the LDA) in the others, with PBEsol's between the rest. Optical permittivities and Born charges are by perturbation theory, which VASP doesn't have for meta-GGAs. So each permittivity that is labelled r²SCAN+rVV10 has that functional's structure and forces, but PBEsol's optical part and Born charges on that structure. For fields of 1 MV/cm, the atoms are relaxed at fixed strain under the field's forces on their zero-field Born charges, with the symmetry that the field leaves. Gaps are on a finer mesh through Γ. A hybrid's is for the r²SCAN+rVV10 structure, as PBEsol's gap there plus the hybrid's change from it on a coarse mesh. The dielectric-dependent hybrid is PBE0 with its share of exact exchange set to 1 over PBEsol's mean optical permittivity there. In r²SCAN+rVV10 the force on an atom of Zn has a numerical ripple as it crosses the real-space grid. That was measured by sliding the whole crystal rigidly, at one k-point, and taken off the force constants, though some of it remains in the structure and in the values in a field. ", "definitions": "Permittivities are relative and at fixed strain, for one domain with classical ions at 0 K, and have no part from moving walls, hopping defects or carriers. a, b and c are the conventional axes of the ideal perovskite structure, as this cell deforms them. Where it shears them, values along a, b and c are along the three perpendicular directions that lie nearest to them. A mean is a third of the trace. A numerical range is for every force constant being 0.1 eV/Å² stiffer or softer, and a permittivity is given as over a value where a direction that carries a dipole is too flat to resolve. The permittivity between two fields is the change in electric displacement over the change in field, each applied to the relaxed cell. An axis's soft mode is the lowest transverse vibration that gives at least a tenth of the ions' permittivity along it, or else the one that gives most. Where several give about a tenth, a slight change in the forces can change which that is. A negative frequency is an imaginary one. A polar distortion is one that allows a polarisation which the ions on their ideal sites wouldn't, and may be only a dopant's off-centring. Shifts are from the nearest ideal sites, less the anions' mean shift. Their polarisation has no part from the electrons, and includes that of the atoms that move around a dopant or vacancy, which isn't ferroelectricity. Space groups hold within 0.012 Å, and coordinations are Hoppe's effective ones. A cell's framework is the bonds of the cations on Ti's sites, up to 1.3 times each one's mean length. The cell counts as its phase while it keeps most of the ideal framework's bonds, gains few others, and keeps roughly its shape, so it may be tilted, distorted, or rebuilt around a dopant.", "known_errors": ["Against measurements, where the first method is judged by marks that were set beforehand. In these checks alone, a cell with any polar distortion counts as having a 1/ε of 0, since none of the measured crystals is ferroelectric.", "1/ε of titanates and KTaO₃ at room temperature, in r²SCAN+rVV10, PBEsol and the LDA: 5 values are off by a mean 46%, 61% and 32%, or with signs −43%, −61% and −12% (mark 20%). That misses. Scored again afterwards, with each polar cell's own permittivity: 5 values are off by a mean 36%, 42% and 32%, or with signs −33%, −41% and −12%.", "1/ε of rutile, titanates and BaZrO₃ under 50 K, in r²SCAN+rVV10, PBEsol and the LDA: 6 values are off by a mean 32%, 49% and 31%, or with signs −27%, −49% and −2.7% (mark 20%). That misses.", "1/ε between undoped oxides or their axes, in r²SCAN+rVV10, PBEsol and the LDA: 20 changes are off by 23%, 24% and 26% of their mean size (mark 50%); the sign is right in 20, 20 and 20 of 20 (mark 80%). That passes. Scored again afterwards, with each polar cell's own permittivity: 20 changes are off by 24%, 26% and 26% of their mean size; the sign is right in 20, 19 and 20 of 20.", "1/ε with doping or alloying, in rutile, perovskites and MgO, where Al in rutile has only a sign, in r²SCAN+rVV10, PBEsol and the LDA: 7 changes are off by 132%, 122% and 136% of their mean size (mark 50%); the sign is right in 8, 5 and 7 of 10 (mark 80%). That misses. Scored again afterwards, with each polar cell's own permittivity: 7 changes are off by 62%, 72% and 63% of their mean size; the sign is right in 8, 6 and 7 of 10.", "Whether a crystal, alloy or strained film is ferroelectric when cold, in r²SCAN+rVV10, PBEsol and the LDA: it's right in 17, 15 and 17 of 19 (mark 80%). That passes.", "SrTiO₃'s permittivity between ±1 MV/cm at room temperature, from a fit that is probably extrapolated, and which of two directions in rutile a field lowers more, in r²SCAN+rVV10, PBEsol and the LDA: 1 value is off by 39%, 54% and 17%, or with signs 39%, 54% and 17% (mark 30%); the sign is right in 1, 1 and 1 of 1 (mark 100%). That misses.", "Undoped oxides' soft modes at room temperature, in r²SCAN+rVV10, PBEsol and the LDA: 11 values are off by a mean 17%, 27% and 15%, or with signs −14%, −27% and −9% (mark 15%). That misses.", "Undoped oxides' lattice constants at room temperature, in r²SCAN+rVV10, PBEsol and the LDA: 12 values are off by a mean 0.2%, 0.3% and 1.2%, or with signs −0.2%, −0.3% and −1.2% (mark 0.5%). That passes.", "Undoped oxides' optical permittivity, which for the first method is PBEsol's on its structure, in r²SCAN+rVV10, PBEsol and the LDA: 7 values are off by a mean 15%, 16% and 15%, or with signs 15%, 16% and 15% (mark 10%). That misses.", "Undoped oxides' gaps, mostly optical ones, in HSE06, the dielectric-dependent hybrid, r²SCAN+rVV10, PBEsol and the LDA: 18 values are off by a mean 8%, 6%, 29%, 42% and 40%, or with signs −2.6%, 3.0%, −29%, −42% and −40% (mark 10%); 11 changes are off by 38%, 20%, 38%, 48% and 43% of their mean size (mark 50%); the sign is right in 10, 11, 10, 9 and 10 of 11 (mark 80%). That passes.", "Undoped SrTiO₃ is slightly ferroelectric here in r²SCAN+rVV10 and PBEsol, but not in the LDA, so a change that undoes this can raise its permittivity. The real crystal isn't polar even when cold, because of its ions' quantum motion, which is left out here.", "A ferroelectric cell's permittivity is that of one frozen domain. So a dopant or strain that makes it more polar can lower it here, and yet raise it at room temperature, by bringing the Curie point nearer. No such permittivity has a check against measurements.", "A finer k-mesh moved a soft mode's force constant by up to 0.1 eV/Å² in rutile, anatase and SrTiO₃, which is about 3% of a permittivity of 100, and 30% of one of 1,000. Equivalent axes can differ by as much. Four cases were repeated whole on finer meshes, which moved their gaps by under 1%.", "In the first 63 repeats in Quantum ESPRESSO, with other potentials, PBEsol's 1/ε differed by a median 3%. Soft crystals differed more: KTaO₃'s permittivity was about 330 here and 2,500 there, and BaO's 109 and 75.", "A doped cell is one arrangement, and not an average over them. So the arrangement, and the cell's shape, can decide the sign of a change, and of a trend with the share.", "The learned potential slightly favours polar forms. Of the first 135 cells that were searched again from another seed, two ended lower, by 1 and 4 meV per formula unit. "], "doubts": ["Some of these results are doubtful; see the notes after them."], "static_permittivity_along_a_b_c": {"r²SCAN+rVV10": [95.4, 630, 475], "PBEsol": [102, 377, 300], "LDA": [73.8, 361, 361]}, "mean_static_permittivity": {"r²SCAN+rVV10": 399, "PBEsol": 260, "LDA": 265}, "principal_static_permittivities": {"r²SCAN+rVV10": [94.0, 442, 660], "PBEsol": [102, 270, 407], "LDA": [73.8, 361, 361]}, "optical_permittivity_along_a_b_c": {"PBEsol on the r²SCAN+rVV10 structure": [5.68, 5.79, 5.78], "PBEsol": [5.68, 5.76, 5.75], "LDA": [5.75, 5.84, 5.84]}, "along b (the most polarisable axis in PBEsol)": {"static_permittivity's_numerical_range": {"r²SCAN+rVV10": [466, "no upper bound"], "PBEsol": [304, "no upper bound"], "LDA": [300, "no upper bound"]}, "permittivity_between_fields_of_±1_MV_per_cm": {"r²SCAN+rVV10": 182, "PBEsol": 196, "LDA": 151}, "polarisation_gained_in_each_field_uC_per_cm2": {"r²SCAN+rVV10": [11.86, 20.26], "PBEsol": [10.66, 23.87], "LDA": [13.32, 13.32]}, "energy_stored_in_each_field_J_per_cm3": {"r²SCAN+rVV10": [4.26, 4.1], "PBEsol": [4.08, 3.9], "LDA": [4.93, 4.93]}}, "soft_mode_along_a_b_c_per_cm": {"r²SCAN+rVV10": [98, 39, 39], "PBEsol": [93, 58, 58], "LDA": [130, 69, 69]}, "its_share_of_the_ions'_permittivity": {"r²SCAN+rVV10": [0.12, 0.11, 0.1], "PBEsol": [0.13, 0.59, 0.13], "LDA": [0.34, 0.79, 0.79]}, "the_cell's_lowest_and_highest_optical_vibration_per_cm": {"PBEsol": [30, 823]}, "gap_eV": {"r²SCAN+rVV10": 1.76, "PBEsol": 1.45, "LDA": 1.25, "HSE06": 3.02, "dielectric-dependent hybrid": 3.05}, "dielectric-dependent_hybrid's_share_of_exact_exchange": 0.174, "space_group": {"r²SCAN+rVV10": "P1, with a polar distortion", "PBEsol": "P1, with a polar distortion", "LDA": "P4, with a polar distortion"}, "a_b_c_A": {"r²SCAN+rVV10": [3.972, 3.915, 3.915], "PBEsol": [3.968, 3.908, 3.909], "LDA": [3.936, 3.867, 3.867]}, "angles_deg": {"r²SCAN+rVV10": [90.0, 90.0, 90.0], "PBEsol": [90.0, 90.0, 90.0], "LDA": [90.0, 90.0, 90.0]}, "volume_per_formula_unit_A3": {"r²SCAN+rVV10": 60.89, "PBEsol": 60.61, "LDA": 58.86}, "mean_polar_shift_of_Ti_along_a_b_c_A": {"r²SCAN+rVV10": [-0.052, 0.022, -0.027], "PBEsol": [-0.053, 0.035, -0.04], "LDA": [-0.043, 0.0, 0.0]}, "polarisation_of_the_ions'_shifts_by_formal_charges_uC_per_cm2": {"r²SCAN+rVV10": 6.8, "PBEsol": 8.4, "LDA": 4.4}, "mean_angle_at_the_anions_that_join_octahedra_deg": {"r²SCAN+rVV10": 170.1, "PBEsol": 168.7, "LDA": 169.0}, "what_explains_them_in_r²SCAN+rVV10": {"by_element": {"Sr": {"mean_bond_A": 2.735, "shortest_bond_A": 2.55, "coordination": 10.9, "largest_shift_A": 0.11, "mean_PBEsol_born_charge_along_a_b_c_e": [2.63, 2.53, 2.53]}, "Zn": {"mean_bond_A": 2.064, "shortest_bond_A": 2.051, "coordination": 6.0, "largest_shift_A": 0.02, "mean_PBEsol_born_charge_along_a_b_c_e": [3.0, 2.91, 2.91]}, "Nb": {"mean_bond_A": 1.973, "shortest_bond_A": 1.919, "coordination": 5.9, "largest_shift_A": 0.03, "mean_PBEsol_born_charge_along_a_b_c_e": [7.98, 7.2, 7.2]}, "Ti": {"mean_bond_A": 1.951, "shortest_bond_A": 1.847, "coordination": 5.8, "largest_shift_A": 0.11, "mean_PBEsol_born_charge_along_a_b_c_e": [6.39, 7.0, 7.0]}, "O": {"largest_shift_A": 0.35, "mean_PBEsol_born_charge_along_a_b_c_e": [-3.0, -3.02, -3.02]}}, "framework's_bonds": {"ideal": 48, "lost": 0, "new": 0}, "valence_edge": {"over_the_mean_potential_at_the_oxygen_cores_eV": 122.84, "elements'_shares": {"O": 0.72, "Zn": 0.23}}, "conduction_edge": {"over_the_mean_potential_at_the_oxygen_cores_eV": 124.6, "elements'_shares": {"Ti": 0.72, "Nb": 0.2, "O": 0.07}}}, "changes": {"from": "perovskite SrTiO₃, stress-free", "1000 over the mean static permittivity": {"r²SCAN+rVV10": 1.0, "PBEsol": 0.8, "LDA": 2.3, "methods_agree_on_the_sign": "yes"}, "the permittivity between fields of ±1 MV/cm along the most polarisable axis": {"r²SCAN+rVV10": -57.0, "PBEsol": -71.0, "LDA": -44.0, "methods_agree_on_the_sign": "yes"}, "the gap, in eV": {"r²SCAN+rVV10": -0.62, "PBEsol": -0.67, "LDA": -0.73, "HSE06": -0.47, "dielectric-dependent hybrid": -0.37, "methods_agree_on_the_sign": "yes"}}, "r²SCAN+rVV10_structure": {"cell_A": [[7.945, -0.001, 0.001], [-0.001, 7.83, 0.0], [0.001, 0.0, 7.831]], "fractional_positions": {"Sr": "0.9923 0.0062 0.0045; 0.9923 0.0066 0.4937; 0.9927 0.4951 0.0047; 0.9927 0.4953 0.4930; 0.5051 0.0073 0.0044; 0.5045 0.0068 0.4926; 0.5050 0.4954 0.0053; 0.5044 0.4946 0.4930", "Zn": "0.2493 0.2498 0.2500", "Nb": "0.2491 0.2512 0.7505; 0.2491 0.7505 0.2480", "Ti": "0.2390 0.7510 0.7475; 0.7498 0.2516 0.2484; 0.7489 0.2533 0.7483; 0.7489 0.7510 0.2465; 0.7385 0.7534 0.7468", "O": "0.2500 0.2053 0.9918; 0.9874 0.2498 0.2511; 0.2497 0.9911 0.2952; 0.2508 0.2930 0.5090; 0.9990 0.2487 0.7502; 0.2529 0.9963 0.7068; 0.2529 0.7936 0.9979; 0.9990 0.7490 0.2506; 0.2511 0.5083 0.2076; 0.2520 0.7057 0.5039; 0.0066 0.7494 0.7516; 0.2521 0.5023 0.7946; 0.7505 0.2644 0.9970; 0.5124 0.2486 0.2504; 0.7507 0.9955 0.2357; 0.7498 0.2339 0.5046; 0.5030 0.2496 0.7510; 0.7524 0.9987 0.7674; 0.7525 0.7327 0.0018; 0.5030 0.7503 0.2514; 0.7495 0.5030 0.2662; 0.7532 0.7652 0.5014; 0.5046 0.7484 0.7509; 0.7534 0.4983 0.7349"}}, "notes_on_the_results": {"doubts": ["In r²SCAN+rVV10, PBEsol and the LDA a vibration that carries a dipole is so soft that the static permittivity along b (the most polarisable axis in PBEsol) is uncertain by more than 20%.", "The functionals end in different space groups, which adds to their differences.", "In r²SCAN+rVV10 and PBEsol a field of 1 MV/cm seems to switch the cell to another polarisation or form, which may even lie slightly lower, so the permittivity between the fields includes that jump, and may not be reversible.", "In r²SCAN+rVV10, PBEsol and the LDA the cell is polar, so its permittivity may be a frozen ferroelectric's, and far from that at room temperature."]}, "run_times": ["a search with the learned potential PET-MAD (40 atoms): 289 s on 16 vCPUs (AMD EPYC).", "a search with the learned potential PET-MAD (40 atoms): 379 s on 32 vCPUs (Intel Xeon).", "PBEsol relaxation in VASP, 7 runs (40 atoms): 313 to 1,128 s each on 32 vCPUs (AMD EPYC, Intel Xeon).", "PBEsol forces on displaced atoms in VASP, 13 runs (40 atoms): 1,453 to 2,787 s each on 32 vCPUs (AMD EPYC, Intel Xeon).", "r²SCAN+rVV10 relaxation in VASP, 2 runs (40 atoms): 413 to 1,708 s each on 32 vCPUs (AMD EPYC).", "PBEsol permittivity and Born charges by perturbation theory in VASP, 2 runs (40 atoms): 1,225 to 1,552 s each on 32 vCPUs (AMD EPYC).", "r²SCAN+rVV10 forces on displaced atoms in VASP, 11 runs (40 atoms): 662 to 1,460 s each on 32 vCPUs (AMD EPYC, Intel Xeon).", "r²SCAN+rVV10 forces on a crystal that slides across the grid in VASP, 2 runs (40 atoms): 979 to 1,912 s each on 16 vCPUs (Intel Xeon).", "r²SCAN+rVV10 relaxation under constant forces in VASP, 8 runs (40 atoms): 462 to 1,943 s each on 32 vCPUs (AMD EPYC, Intel Xeon).", "r²SCAN+rVV10 levels on a fine mesh in VASP (40 atoms): 840 s on 32 vCPUs (AMD EPYC).", "PBEsol relaxation under constant forces in VASP, 2 runs (40 atoms): 784 to 1,175 s each on 32 vCPUs (AMD EPYC).", "PBEsol levels on a fine mesh in VASP, 2 runs (40 atoms): 707 to 763 s each on 32 vCPUs (AMD EPYC).", "LDA relaxation in VASP (40 atoms): 621 s on 32 vCPUs (AMD EPYC).", "LDA forces on displaced atoms in VASP, 2 runs (40 atoms): 329 to 1,690 s each on 32 vCPUs (AMD EPYC, Intel Xeon).", "LDA permittivity and Born charges by perturbation theory in VASP (40 atoms): 2,456 s on 32 vCPUs (AMD EPYC).", "LDA relaxation under constant forces in VASP (40 atoms): 1,088 s on 32 vCPUs (AMD EPYC).", "LDA levels on a fine mesh in VASP (40 atoms): 758 s on 32 vCPUs (AMD EPYC).", "HSE06 single point in VASP (40 atoms): 902 s on 32 vCPUs (AMD EPYC).", "dielectric-dependent hybrid single point in VASP (40 atoms): 1,232 s on 32 vCPUs (AMD EPYC)."]}